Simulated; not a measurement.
{"material": "β-Al₁.₂₅In₀.₅Ga₀.₂₅O₃/β-Al₀.₇₅In₀.₅Ga₀.₇₅O₃ on β-Al₁.₂₅In₀.₅Ga₀.₂₅O₃(−201)", "family": "junctions of β-Ga₂O₃'s alloys", "design": {"substrate": "beta-Al1.25In0.5Ga0.25O3", "face": "-201", "first": "beta-Al1.25In0.5Ga0.25O3", "second": "beta-Al0.75In0.5Ga0.75O3"}, "junction": "β-Al₁.₂₅In₀.₅Ga₀.₂₅O₃/β-Al₀.₇₅In₀.₅Ga₀.₇₅O₃ on β-Al₁.₂₅In₀.₅Ga₀.₂₅O₃(−201)", "structure": "β-gallia", "substrate": "β-Al₁.₂₅In₀.₅Ga₀.₂₅O₃", "face": "(−201)", "method": {"program": "dft", "version": "0.2.0 for most permittivities and relaxations of superlattices", "settings": "PAW at 520 eV. Each layer is relaxed in r²SCAN as a strained bulk crystal. Its band edges are those of a dielectric-dependent hybrid, which is PBE0 with its share of exact exchange set once to the inverse of the layer's electronic permittivity in r²SCAN. r²SCAN adds the shifts from a finer k-mesh and from spin–orbit coupling. The potentials at the atoms of an r²SCAN superlattice line up the two layers, whose middles are held while the interfaces relax, and the barriers are the mean of its two interfaces'."}, "check_against_measurements": {"summary": "The barrier for electrons was compared with 10 measured junctions of β-(Al,Ga)₂O₃ on β-Ga₂O₃ (Bhuiyan et al., 2020, 2021 and 2023; Wakabayashi et al., 2018), each a valence offset from photoemission plus measured gaps, with up to 52% Al, which was rounded to eighths. Its mean error was 0.07 eV in a value and 0.12 eV in a change between two junctions, but nine of the ten come from one laboratory and are uncertain by 0.15 to 0.2 eV, and four are on (100), which isn't offered here since its calculated value depends by up to 0.2 eV on where the alloy's cell is cut. The barrier for holes, on which the type of alignment rests, failed its check, and the face's effect, alloys with In or more Al, other substrates and the gaps are unchecked.", "properties": {"barrier for electrons": {"bar": "met", "least_change_taken_as_resolved": "0.2 eV"}}, "failed": {"barrier for holes": "an error in a change of 0.133 eV, against a bar of 0.06 and 0.125 for predicting no change"}}, "warnings": "An alloy is one small ordered cell, the interfaces are undoped, and the atoms don't vibrate. Whether a layer could be grown, or would relax its strain, separate or take another structure, is untested.", "definitions": "The barrier for electrons is the second layer's conduction edge less the first's, and that for holes is the first's valence edge less the second's. Of the four methods, the last is the result, and the only one that the check against measurements speaks of. The substrate only sets the lattice in the plane. Strain is positive under tension, against a lattice that in an alloy is interpolated linearly between calculated ones.", "barriers_from_the_first_layer_into_the_second_eV": {"r²SCAN": {"electrons": -0.367, "holes": -0.064}, "HSE06": {"electrons": -0.341, "holes": -0.076}, "dielectric-dependent hybrid": {"electrons": -0.405, "holes": -0.199}, "that hybrid with spin–orbit coupling": {"electrons": -0.405, "holes": -0.199}}, "calculated_alignment": "straddling (type I)", "layers": [{"material": "β-Al₁.₂₅In₀.₅Ga₀.₂₅O₃", "is_an_ordered_model_of_an_alloy": true, "strains_along_the_cell_vectors_in_the_plane_percent": [0.0, 0.0], "principal_strains_in_the_plane_percent": [-0.0, 0.0], "strain_along_the_growth_percent": 0.26, "mean_bonds_A": {"In–O": 2.137, "Al–O": 1.973, "Al–O in tetrahedra": 1.783, "Ga–O in tetrahedra": 1.824}, "electronic_permittivity_r2scan": 3.32, "share_of_exact_exchange": 0.301, "orbitals_of_the_edges_r2scan": {"valence": {"O 2p": 0.969, "Al 3p": 0.019}, "conduction": {"O 2s": 0.272, "O 2p": 0.116, "In 5s": 0.269, "In 5p": 0.021, "Al 3s": 0.171, "Al 3p": 0.009, "Ga 4s": 0.141}}, "gap_eV": {"r²SCAN": 3.268, "HSE06": 4.34, "dielectric-dependent hybrid": 5.588, "that hybrid with spin–orbit coupling": 5.589}, "structure_before_relaxing_A": {"symbols": ["O", "O", "O", "O", "O", "O", "O", "O", "O", "O", "O", "O", "In", "Al", "In", "Al", "Al", "Al", "Al", "Ga"], "cell": [[14.910985, 0.0, 0.0], [0.0, 3.052, 0.0], [3.428027, 0.0, 4.673569]], "positions": [[3.323482, 0.0, 1.014165], [10.778975, 1.526, 1.014165], [13.204838, 0.0, 1.028185], [5.749346, 1.526, 1.028185], [8.304276, 0.0, 1.238496], [15.759768, 1.526, 1.238496], [10.034736, 0.0, 3.435073], [2.579244, 1.526, 3.435073], [5.134173, 0.0, 3.645384], [12.589666, 1.526, 3.645384], [15.015529, 0.0, 3.659405], [7.560037, 1.526, 3.659405], [5.090303, 0.0, 0.028041], [12.545796, 1.526, 0.028041], [13.248709, 0.0, 4.645528], [5.793216, 1.526, 4.645528], [14.888787, 0.0, 1.799324], [7.433294, 1.526, 1.799324], [3.450225, 0.0, 2.874245], [10.905718, 1.526, 2.874245]]}, "structure_after_relaxing_A": {"symbols": ["O", "O", "O", "O", "O", "O", "O", "O", "O", "O", "O", "O", "In", "Al", "In", "Al", "Al", "Al", "Al", "Ga"], "cell": [[14.910985, 0.0, 0.0], [0.0, 3.052, 0.0], [3.456856, 0.0, 4.685647]], "positions": [[3.126755, 0.0, 1.108468], [11.070733, 1.526, 1.001926], [13.401462, -0.0, 0.90002], [5.794577, 1.526, 1.159229], [8.168546, 0.0, 1.376887], [15.710228, 1.526, 1.257693], [10.119675, -0.0, 3.342944], [2.660441, 1.526, 3.415926], [4.964763, 0.0, 3.773233], [12.658257, 1.526, 3.522263], [15.244, -0.0, 3.572921], [7.301443, 1.526, 3.64261], [4.990785, -0.0, 0.010569], [12.734263, 1.526, -0.047957], [13.363039, 0.0, 4.719857], [5.632019, 1.526, 4.708477], [14.962989, -0.0, 1.774624], [7.370699, 1.526, 1.864458], [3.399524, 0.0, 2.909567], [11.004213, 1.526, 2.842759]]}}, {"material": "β-Al₀.₇₅In₀.₅Ga₀.₇₅O₃", "is_an_ordered_model_of_an_alloy": true, "strains_along_the_cell_vectors_in_the_plane_percent": [-0.92, -1.04], "principal_strains_in_the_plane_percent": [-1.04, -0.92], "strain_along_the_growth_percent": 1.09, "mean_bonds_A": {"In–O": 2.133, "Al–O": 1.968, "Al–O in tetrahedra": 1.799, "Ga–O in tetrahedra": 1.837}, "electronic_permittivity_r2scan": 3.53, "share_of_exact_exchange": 0.283, "orbitals_of_the_edges_r2scan": {"valence": {"O 2p": 0.971, "Al 3p": 0.011}, "conduction": {"O 2s": 0.272, "O 2p": 0.111, "In 5s": 0.233, "In 5p": 0.017, "Al 3s": 0.09, "Al 3p": 0.005, "Ga 4s": 0.265, "Ga 4p": 0.006}}, "gap_eV": {"r²SCAN": 2.837, "HSE06": 3.923, "dielectric-dependent hybrid": 4.984, "that hybrid with spin–orbit coupling": 4.985}, "structure_before_relaxing_A": {"symbols": ["O", "O", "O", "O", "O", "O", "O", "O", "O", "O", "O", "O", "In", "Al", "In", "Al", "Al", "Ga", "Ga", "Ga"], "cell": [[14.910985, 0.0, 0.0], [0.0, 3.052, 0.0], [3.476316, 0.0, 4.739254]], "positions": [[3.333961, 0.0, 1.028418], [10.789453, 1.526, 1.028418], [13.215462, 0.0, 1.042636], [5.759969, 1.526, 1.042636], [8.317072, 0.0, 1.255902], [15.772565, 1.526, 1.255902], [10.070229, 0.0, 3.483352], [2.614736, 1.526, 3.483352], [5.171839, 0.0, 3.696618], [12.627331, 1.526, 3.696618], [15.05334, 0.0, 3.710836], [7.597847, 1.526, 3.710836], [5.090593, 0.0, 0.028436], [12.546085, 1.526, 0.028436], [13.296708, 0.0, 4.710818], [5.841216, 1.526, 4.710818], [14.907378, 0.0, 1.824613], [7.451885, 1.526, 1.824613], [3.479923, 0.0, 2.914641], [10.935415, 1.526, 2.914641]]}, "structure_after_relaxing_A": {"symbols": ["O", "O", "O", "O", "O", "O", "O", "O", "O", "O", "O", "O", "In", "Al", "In", "Al", "Al", "Ga", "Ga", "Ga"], "cell": [[14.910985, 0.0, 0.0], [0.0, 3.052, 0.0], [3.464952, 0.0, 4.76258]], "positions": [[3.119318, 0.0, 1.086466], [11.050157, 1.526, 0.998876], [13.386915, -0.0, 0.926284], [5.700398, 1.526, 1.235338], [8.233866, 0.0, 1.336846], [15.703337, 1.526, 1.286381], [10.131423, -0.0, 3.398969], [2.620566, 1.526, 3.510954], [5.043574, 0.0, 3.873285], [12.656225, 1.526, 3.533772], [15.236393, -0.0, 3.625418], [7.340962, 1.526, 3.754642], [5.014669, -0.0, 0.005318], [12.721416, 1.526, -0.023005], [13.371849, 0.0, 4.734436], [5.655216, 1.526, 4.830654], [14.95289, -0.0, 1.815843], [7.36965, 1.526, 1.910507], [3.448887, 0.0, 2.941459], [11.001655, 1.526, 2.843355]]}}], "superlattice": {"thicknesses_A": {"β-Al₀.₇₅In₀.₅Ga₀.₇₅O₃": 14.3, "β-Al₁.₂₅In₀.₅Ga₀.₂₅O₃": 14.1}, "atoms_held": [1, 4, 7, 10, 13, 16, 19, 22, 25, 28, 31, 34, 37, 40, 43, 46, 49, 52, 55, 58, 61, 64, 67, 70, 73, 76, 79, 82, 85, 88, 91, 94, 97, 100, 103, 106, 109, 112, 115, 118], "structure_before_relaxing_A": {"symbols": ["O", "O", "O", "O", "O", "O", "O", "O", "O", "O", "O", "O", "O", "O", "O", "O", "O", "O", "O", "O", "O", "O", "O", "O", "O", "O", "O", "O", "O", "O", "O", "O", "O", "O", "O", "O", "In", "In", "In", "Al", "Al", "Al", "In", "In", "In", "Al", "Al", "Al", "Al", "Al", "Al", "Ga", "Ga", "Ga", "Ga", "Ga", "Ga", "Ga", "Ga", "Ga", "O", "O", "O", "O", "O", "O", "O", "O", "O", "O", "O", "O", "O", "O", "O", "O", "O", "O", "O", "O", "O", "O", "O", "O", "O", "O", "O", "O", "O", "O", "O", "O", "O", "O", "O", "O", "In", "In", "In", "Al", "Al", "Al", "In", "In", "In", "Al", "Al", "Al", "Al", "Al", "Al", "Al", "Al", "Al", "Al", "Al", "Al", "Ga", "Ga", "Ga"], "cell": [[14.910985, 0.0, 0.0], [0.0, 3.052, 0.0], [5.854439, 0.0, 28.344681]], "positions": [[3.119318, 0.0, 1.086466], [6.58427, 0.0, 5.849046], [10.049222, 0.0, 10.611626], [11.050157, 1.526, 0.998876], [14.515109, 1.526, 5.761456], [3.069076, 1.526, 10.524036], [13.386915, 0.0, 0.926284], [1.940882, 0.0, 5.688864], [5.405834, 0.0, 10.451444], [5.700398, 1.526, 1.235338], [9.16535, 1.526, 5.997918], [12.630302, 1.526, 10.760498], [8.233866, 0.0, 1.336846], [11.698818, 0.0, 6.099426], [15.16377, 0.0, 10.862006], [0.792352, 1.526, 1.286381], [4.257304, 1.526, 6.048961], [7.722256, 1.526, 10.811541], [10.131423, 0.0, 3.398969], [13.596375, 0.0, 8.161549], [17.061327, 0.0, 12.924129], [2.620566, 1.526, 3.510954], [6.085518, 1.526, 8.273534], [9.55047, 1.526, 13.036114], [5.043574, 0.0, 3.873285], [8.508526, 0.0, 8.635865], [11.973478, 0.0, 13.398445], [12.656225, 1.526, 3.533772], [16.121177, 1.526, 8.296352], [4.675144, 1.526, 13.058932], [15.236393, 0.0, 3.625418], [3.79036, 0.0, 8.387998], [7.255312, 0.0, 13.150578], [7.340962, 1.526, 3.754642], [10.805914, 1.526, 8.517222], [14.270866, 1.526, 13.279802], [5.014669, 0.0, 0.005318], [8.479621, 0.0, 4.767898], [11.944573, 0.0, 9.530478], [18.575855, 1.526, 28.321676], [1.275383, 1.526, 4.739575], [4.740335, 1.526, 9.502155], [13.371849, 0.0, 4.734436], [16.836801, 0.0, 9.497016], [5.390768, 0.0, 14.259596], [5.655216, 1.526, 4.830654], [9.120168, 1.526, 9.593234], [12.58512, 1.526, 14.355814], [14.95289, 0.0, 1.815843], [3.506857, 0.0, 6.578423], [6.971809, 0.0, 11.341003], [7.36965, 1.526, 1.910507], [10.834602, 1.526, 6.673087], [14.299554, 1.526, 11.435667], [3.448887, 0.0, 2.941459], [6.913839, 0.0, 7.704039], [10.378791, 0.0, 12.466619], [11.001655, 1.526, 2.843355], [14.466607, 1.526, 7.605935], [3.020574, 1.526, 12.368515], [13.521611, 0.0, 15.396208], [16.978467, 0.0, 20.081855], [5.524338, 0.0, 24.767502], [6.554604, 1.526, 15.289666], [10.01146, 1.526, 19.975313], [13.468316, 1.526, 24.66096], [8.885333, 0.0, 15.18776], [12.342189, 0.0, 19.873407], [15.799045, 0.0, 24.559054], [16.189433, 1.526, 15.446969], [4.735304, 1.526, 20.132616], [8.19216, 1.526, 24.818263], [3.652417, 0.0, 15.664627], [7.109273, 0.0, 20.350274], [10.566129, 0.0, 25.035921], [11.194099, 1.526, 15.545433], [14.650955, 1.526, 20.23108], [18.107811, 1.526, 24.916727], [5.603546, 0.0, 17.630684], [9.060402, 0.0, 22.316331], [12.517258, 0.0, 27.001978], [13.055297, 1.526, 17.703666], [16.512153, 1.526, 22.389313], [19.969009, 1.526, 27.07496], [15.359619, 0.0, 18.060973], [18.816475, 0.0, 22.74662], [7.362346, 0.0, 27.432267], [8.142128, 1.526, 17.810003], [11.598984, 1.526, 22.49565], [15.05584, 1.526, 27.181297], [10.727871, 0.0, 17.860661], [14.184727, 0.0, 22.546308], [17.641583, 0.0, 27.231955], [17.696299, 1.526, 17.93035], [6.24217, 1.526, 22.615997], [9.699026, 1.526, 27.301644], [15.385641, 0.0, 14.298309], [3.931512, 0.0, 18.983956], [7.388368, 0.0, 23.669603], [8.218134, 1.526, 14.239783], [11.67499, 1.526, 18.92543], [15.131846, 1.526, 23.611077], [8.84691, 0.0, 19.007597], [12.303766, 0.0, 23.693244], [9.906183, 0.0, 0.03421], [16.026875, 1.526, 18.996217], [19.483731, 1.526, 23.681864], [2.175163, 1.526, 0.02283], [10.44686, 0.0, 16.062364], [13.903716, 0.0, 20.748011], [17.360572, 0.0, 25.433658], [17.765555, 1.526, 16.152198], [6.311426, 1.526, 20.837845], [9.768282, 1.526, 25.523492], [13.79438, 0.0, 17.197307], [17.251236, 0.0, 21.882954], [5.797107, 0.0, 26.568601], [6.488084, 1.526, 17.130499], [9.94494, 1.526, 21.816146], [13.401796, 1.526, 26.501793]]}, "structure_after_relaxing_A": {"symbols": ["O", "O", "O", "O", "O", "O", "O", "O", "O", "O", "O", "O", "O", "O", "O", "O", "O", "O", "O", "O", "O", "O", "O", "O", "O", "O", "O", "O", "O", "O", "O", "O", "O", "O", "O", "O", "In", "In", "In", "Al", "Al", "Al", "In", "In", "In", "Al", "Al", "Al", "Al", "Al", "Al", "Ga", "Ga", "Ga", "Ga", "Ga", "Ga", "Ga", "Ga", "Ga", "O", "O", "O", "O", "O", "O", "O", "O", "O", "O", "O", "O", "O", "O", "O", "O", "O", "O", "O", "O", "O", "O", "O", "O", "O", "O", "O", "O", "O", "O", "O", "O", "O", "O", "O", "O", "In", "In", "In", "Al", "Al", "Al", "In", "In", "In", "Al", "Al", "Al", "Al", "Al", "Al", "Al", "Al", "Al", "Al", "Al", "Al", "Ga", "Ga", "Ga"], "cell": [[14.910985, 0.0, 0.0], [0.0, 3.052, 0.0], [5.854439, 0.0, 28.344681]], "positions": [[3.095266, 0.0, 1.060301], [6.58427, 0.0, 5.849046], [10.051501, -0.0, 10.611378], [11.079909, 1.526, 1.025406], [14.515109, 1.526, 5.761456], [3.069378, 1.526, 10.51782], [13.415427, 0.0, 0.92452], [1.940882, 0.0, 5.688864], [5.401885, -0.0, 10.450903], [5.678297, 1.526, 1.214741], [9.16535, 1.526, 5.997918], [12.628957, 1.526, 10.769122], [8.22433, 0.0, 1.347864], [11.698818, 0.0, 6.099426], [15.152754, -0.0, 10.856582], [0.798905, 1.526, 1.291199], [4.257304, 1.526, 6.048961], [7.720001, 1.526, 10.806545], [10.135698, 0.0, 3.406786], [13.596375, 0.0, 8.161549], [17.041021, 0.0, 12.896341], [2.620239, 1.526, 3.502711], [6.085518, 1.526, 8.273534], [9.552934, 1.526, 13.024582], [5.037489, 0.0, 3.864361], [8.508526, 0.0, 8.635865], [11.991143, 0.0, 13.400792], [12.668573, 1.526, 3.54024], [16.121177, 1.526, 8.296352], [4.644942, 1.526, 13.079339], [15.242248, 0.0, 3.631749], [3.79036, 0.0, 8.387998], [7.238336, 0.0, 13.140377], [7.33529, 1.526, 3.752583], [10.805914, 1.526, 8.517222], [14.279282, 1.526, 13.297583], [4.972143, 0.0, -0.014024], [8.479621, 0.0, 4.767898], [11.946934, -0.0, 9.535268], [18.607881, 1.526, 28.326166], [1.275383, 1.526, 4.739575], [4.737499, 1.526, 9.49961], [13.376505, 0.0, 4.742561], [16.836801, 0.0, 9.497016], [5.36246, 0.0, 14.270929], [5.650647, 1.526, 4.826031], [9.120168, 1.526, 9.593234], [12.609268, 1.526, 14.355747], [14.971518, 0.0, 1.825129], [3.506857, 0.0, 6.578423], [6.968861, -0.0, 11.333591], [7.343418, 1.526, 1.906668], [10.834602, 1.526, 6.673087], [14.299801, 1.526, 11.449681], [3.443158, 0.0, 2.921409], [6.913839, 0.0, 7.704039], [10.392616, 0.0, 12.467331], [11.010924, 1.526, 2.866819], [14.466607, 1.526, 7.605935], [3.001891, 1.526, 12.36181], [13.543103, -0.0, 15.420927], [16.978467, 0.0, 20.081855], [5.521992, -0.0, 24.768323], [6.523407, 1.526, 15.263731], [10.01146, 1.526, 19.975313], [13.466067, 1.526, 24.66856], [8.855304, -0.0, 15.188281], [12.342189, 0.0, 19.873407], [15.801418, 0.0, 24.560013], [16.212154, 1.526, 15.466391], [4.735304, 1.526, 20.132616], [8.195796, 1.526, 24.808403], [3.665274, -0.0, 15.659924], [7.109273, 0.0, 20.350274], [10.574972, 0.0, 25.038909], [11.185707, 1.526, 15.539793], [14.650955, 1.526, 20.23108], [18.108966, 1.526, 24.921134], [5.603851, 0.0, 17.627619], [9.060402, 0.0, 22.316331], [12.535631, 0.0, 27.032342], [13.057058, 1.526, 17.712403], [16.512153, 1.526, 22.389313], [19.965395, 1.526, 27.084224], [15.365855, -0.0, 18.069193], [18.816475, 0.0, 22.74662], [7.346301, -0.0, 27.430105], [8.13291, 1.526, 17.80174], [11.598984, 1.526, 22.49565], [15.083617, 1.526, 27.163133], [10.723037, 0.0, 17.854605], [14.184727, 0.0, 22.546308], [17.657275, -0.0, 27.242328], [17.703237, 1.526, 17.932631], [6.24217, 1.526, 22.615997], [9.691888, 1.526, 27.285011], [15.426901, -0.0, 14.317306], [3.931512, 0.0, 18.983956], [7.386169, 0.0, 23.665906], [8.185155, 1.526, 14.23344], [11.67499, 1.526, 18.92543], [15.134211, 1.526, 23.61325], [8.842703, -0.0, 18.999103], [12.303766, 0.0, 23.693244], [9.933801, 0.0, 0.023598], [16.031868, 1.526, 19.000504], [19.483731, 1.526, 23.681864], [2.150694, 1.526, 0.024958], [10.426427, 0.0, 16.053096], [13.903716, 0.0, 20.748011], [17.362592, -0.0, 25.4407], [17.790992, 1.526, 16.156599], [6.311426, 1.526, 20.837845], [9.769605, 1.526, 25.511797], [13.799932, -0.0, 17.216256], [17.251236, 0.0, 21.882954], [5.784751, 0.0, 26.569522], [6.480672, 1.526, 17.107349], [9.94494, 1.526, 21.816146], [13.418965, 1.526, 26.509773]]}}, "run_times": ["r²SCAN relaxation of a strained layer in the DFT code, 2 runs (20 atoms): 37 to 60 s each on 16 vCPUs (Intel Xeon).", "r²SCAN bands and permittivity of a strained layer in the DFT code, 2 runs (20 atoms): 42 to 65 s each on 16 vCPUs (AMD EPYC, Intel Xeon).", "r²SCAN, HSE06, dielectric-dependent hybrid and spin–orbit levels of a strained layer in the DFT code, 2 runs (20 atoms): 41 to 50 s each on 16 vCPUs (AMD EPYC).", "r²SCAN relaxation of the superlattice (120 atoms): 66 s on 16 vCPUs (AMD EPYC)."]}